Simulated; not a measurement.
{"formula": "LiNb3O8", "space_group": "P2_1/c", "property": "elastic stiffness", "method": {"name": "r²SCAN, from the stresses under strains of about 1% with the atoms relaxed, at 0 K", "program": "dft", "known_error": "In our tests of r²SCAN on semiconductors and insulators without moments, the bulk modulus was typically 6% from the measured one (167 crystals), and the shear modulus 4%, mostly too high (57)."}, "notes": ["The constants are the independent ones, in Voigt's notation, with x along a and y in the plane of a and b.", "The first three moduli are a polycrystal's, as Hill's means of Reuss's and Voigt's bounds, and they give the sound speeds and the Debye temperature. The hydrostatic bulk modulus is a single crystal's, in the limit of zero pressure. The minimum conductivity is Cahill's estimate of what vibrations alone would carry in the same solid fully disordered, at high temperature, and isn't the crystal's.", "An elastically stable crystal can still have unstable vibrations.", "The remaining notes are on the crystal's structure and ground state.", "In a wide-gap oxide of Ti, V, Nb, Ta, Mo or W, the gap in r²SCAN is typically 0 to 15% below the measured edge of absorption, by our tests."], "structure": {"cell": {"a": 7.492, "b": 5.025, "c": 15.326, "beta": 107.31}, "sites": [["Li", "4e", 0.2395, 0.2426, 0.0794], ["Nb", "4e", 0.0189, 0.7417, 0.1648], ["Nb", "4e", 0.2516, 0.7453, 0.4257], ["Nb", "4e", 0.4912, 0.2336, 0.3314], ["O", "4e", 0.0003, 0.0626, 0.0986], ["O", "4e", 0.085, 0.584, 0.7838], ["O", "4e", 0.1479, 0.0668, 0.451], ["O", "4e", 0.2364, 0.5975, 0.155], ["O", "4e", 0.2789, 0.0813, 0.8451], ["O", "4e", 0.3527, 0.6032, 0.5395], ["O", "4e", 0.4143, 0.068, 0.2177], ["O", "4e", 0.4612, 0.578, 0.8994]], "relaxed_in": "r²SCAN", "starting_structure": "a measured one from the Crystallography Open Database"}, "values": {"bulk_modulus_GPa": 106, "shear_modulus_GPa": 61.3, "young_modulus_GPa": 154, "poisson_ratio": 0.26, "elastically_stable": true, "elastic_constants_GPa": {"C11": 175, "C12": 68.4, "C13": 68.5, "C22": 207, "C23": 69.9, "C33": 170, "C44": 66.7, "C55": 54.2, "C66": 74.1, "C15": -6.9, "C25": -10.4, "C35": -5.3, "C46": -5.1}, "density_g_per_cm3": 4.99, "hydrostatic_bulk_modulus_GPa": 106, "bulk_modulus_bounds_GPa": [106, 107], "shear_modulus_bounds_GPa": [60.6, 62.0], "universal_anisotropy_index": 0.14, "bulk_over_shear_modulus": 1.74, "young_moduli_along_x_y_z_GPa": [138, 167, 133], "linear_compressibilities_along_x_y_z_per_TPa": [3.38, 2.6, 3.49], "longitudinal_sound_speed_km_per_s": 6.14, "transverse_sound_speed_km_per_s": 3.51, "mean_sound_speed_km_per_s": 3.9, "debye_temperature_K": 514, "minimum_lattice_thermal_conductivity_W_per_m_K": 1.4}, "ground_state": {"method": "r²SCAN", "program": "dft", "energy_above_hull_meV_per_atom": 0, "magnetic_order": "none"}, "run_times": {"this_property": ["r²SCAN relaxation in a fixed cell for the elastic constants, 9 runs (48 atoms, 36 k-points): from 36 s (4 steps) to 5.9 min (13 steps) on 16 vCPUs, summing to 22 min."]}}